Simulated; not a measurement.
{"formula": "ZrNiSn", "space_group": "F-43m", "property": "point defect", "of": {"defect": "Sb on Sn's site"}, "method": {"name": "DD-RSH-CAM supercell at one k-point, with the atoms held where r²SCAN left them after a search in PBEsol, and corrected for its size", "program": "VASP 6.6.1, with our DFT code for the band gap and the permittivities, and pydefect 0.10.1 for the correction", "known_error": "Seventeen donors' levels were 0.19 eV from measured ones on average, but the six deeper than 0.1 eV were 0.4 off and the worst 1.7."}, "notes": ["Charges from +1 to −1 were calculated, in a supercell of 48 atoms whose images lie 10.6 Å apart. There, at one mean-value k-point, away from Γ, VASP relaxed ten defect structures with PBEsol, and then, with r²SCAN, the best at each charge that the defect held. A relaxation stops, often at its first step in the second functional, once it is predicted to gain under 4 meV more in the first or 8 meV in the second, and that gain is counted. One that runs out of steps may have up to 50 meV left. The size correction (after Kumagai and Oba) uses a static permittivity of 25.", "Only the nearest neighbours are listed, so longer bonds may be left out.", "The remaining notes are on the crystal's structure and ground state.", "In an intermetallic compound, boride, carbide or silicide of a transition metal, the gap in r²SCAN can be too wide as well as too narrow."], "caution": "Some of these results are doubtful; see the notes after them.", "structure": {"cell": {"a": 6.114}, "sites": [["Zr", "4a", 0, 0, 0], ["Ni", "4c", 0.25, 0.25, 0.25], ["Sn", "4b", 0.5, 0.5, 0.5]], "relaxed_in": "r²SCAN", "starting_structure": "a calculated one from the Materials Project"}, "values": {"host_band_gap_eV": 0.28, "stable_charges": [1, 0], "further_charges_may_be_stable": true, "transition_levels": [{"charges": "+1/0", "above_valence_band_eV": null, "below_conduction_band_eV": null}]}, "ground_state": {"method": "r²SCAN", "program": "our DFT code", "energy_above_hull_meV_per_atom": 0, "magnetic_order": "none"}, "notes_on_the_results": {"notes": ["VASP then ran DD-RSH-CAM on two of the defect's structures and on the perfect cell, with the atoms held. Those are the states that were stable in r²SCAN or might become so, and the hybrid hasn't tested any other charge. The valence-band top is the perfect cell's highest level, moved by r²SCAN's step from its k-point to the true top, and the gap of 0.3 eV is DD-RSH-CAM's by our DFT code. These values leave out spin–orbit coupling, which hardly changes the ground state's gap. DD-RSH-CAM's share of exact exchange falls from 100% at short range to 5% at long range, which is the inverse of the crystal's electronic permittivity, and is half way between at 0.3 Å. Where a band edge is made of d levels whose shell isn't full, DD-RSH-CAM's gap can be far too wide: by 1 to 3 eV in the monoxides from MnO to NiO (Liu et al., 2020, J. Phys.: Condens. Matter 32, 015502). In our tests it is 0.7 eV too wide in TiO₂, whose shell is empty, and in LiCoO₂, whose cobalt has no moment, it is 6.5 eV where HSE06 gives 4.2.", "A carrier that is widely spread in r²SCAN isn't shown to be localised in the hybrid. In so small a cell its exchange with itself and the size correction then make its level too deep, so that isn't settled.", "As the Fermi level rises through the gap, the defect's charge goes from +1 to 0. (+1/0) isn't settled, and came out 0.15 eV above the valence-band top and 0.13 eV below the conduction-band bottom. No negative state was found to be stable in the gap.", "Counting from the valence-band top, the study from r²SCAN's energies, in HSE06's gap of 0.6 eV, has (+1/0) shallow, about 0.013 eV from the conduction-band bottom by a hydrogen-like model.", "At a charge of +1, it has 4 Ni at 2.62 Å and 6 Zr at 3.07 Å, where Sn had 4 Ni at 2.65 Å and 6 Zr at 3.06 Å. At a charge of 0, with one unpaired electron, it has 4 Ni at 2.62 Å and 6 Zr at 3.07 Å, where Sn had 4 Ni at 2.65 Å and 6 Zr at 3.06 Å.", "At a charge of −1 the extra electrons spread widely from each of the search's usual starting structures that settled in PBEsol, whose conduction band lies too low. So four distorted starting structures were relaxed again at a k-point where that band lies 0.55 eV higher. None gave a settled structure with those electrons localised in the gap. A DX centre isn't ruled out.", "The remaining notes are on the crystal's structure and ground state.", "Learned potentials relaxed some other structures of this formula and put them higher, and DFT didn't calculate them, so one may still be lower."]}, "run_times": {"this_property": ["Our DFT code, r²SCAN DFPT permittivity and Born charges with their ground state (3 atoms, 7×7×7 k-mesh, further k-points of its own for the field's response): 9 s on 4 vCPUs (Intel Xeon Platinum 8488C).", "Our DFT code, RPA@r²SCAN dielectric matrix at one q-point with its ground state (3 atoms, 2×2×2 k-mesh, 513 empty bands, 150 eV screening cutoff): 5 s on 4 vCPUs (Intel Xeon).", "Our DFT code, DD-RSH-CAM single point (3 atoms, 7×7×7 k-mesh): 35 s on 16 vCPUs (Intel Xeon).", "Our DFT code, DD-RSH-CAM's screened stand-in single point with band energies (3 atoms, 7×7×7 k-mesh, bands at 2 k-points): 31 s on 16 vCPUs (Intel Xeon).", "Our DFT code, r²SCAN single point (3 atoms, 6×6×6 k-mesh): 6 s on 4 vCPUs (Intel Xeon Platinum 8259CL).", "Our DFT code, HSE06 single point with band energies (3 atoms, 7×7×7 k-mesh, bands at 2 k-points): 11 s on 16 vCPUs (AMD EPYC).", "Our DFT code, r²SCAN single point with band energies (3 atoms, 7×7×7 k-mesh, bands at 4 k-points): 3 s on 4 vCPUs (AMD EPYC 9R45).", "Our DFT code, r²SCAN DFPT Γ-point phonons, permittivity and Born charges with their ground state (3 atoms, 7×7×7 k-mesh, further k-points of its own for the field's response): 17 s on 4 vCPUs (Intel Xeon Platinum 8488C).", "pydefect, finite-size charge corrections, 10 runs: 2 to 3 s each on 4 vCPUs (Intel Xeon), summing to 21 s.", "Its runs, timed or not, include those on the perfect crystal, and the semilocal search for the defect's structures."]}}